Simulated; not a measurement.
{"formula": "Ba6Te3SeS2", "space_group": "C2/m", "property": "point defect", "of": {"defect": "Te vacancy", "site": ["Te", "2a", 0, 0, 0]}, "method": {"name": "DD-RSH-CAM supercell at one k-point, with the atoms held where r²SCAN+rVV10 left them after a search in PBEsol, and corrected for its size", "program": "VASP 6.6.1, with our DFT code for the band gap and the permittivities, and pydefect 0.10.1 for the correction", "known_error": "Seven anion vacancies' levels were 0.2 eV from measured ones on average."}, "notes": ["Charges from +2 to 0 were calculated, in a supercell of 48 atoms whose images lie 12.6 Å apart. There, at one mean-value k-point, away from Γ, VASP relaxed seven defect structures with PBEsol, and then, with r²SCAN+rVV10, the best at each charge that the defect held. A relaxation stops, often at its first step in the second functional, once it is predicted to gain under 4 meV more in the first or 8 meV in the second, and that gain is counted. One that runs out of steps may have up to 50 meV left. The size correction (after Kumagai and Oba) uses a static permittivity of 12.1 to 12.3 by axis. Of two sites it is on the one that is lowest at a charge of +2, by 0.01 eV in PBEsol. Its other charges were started only there, and on another site its levels may differ.", "The remaining notes are on the crystal's structure and ground state.", "The gap in r²SCAN+rVV10 is typically 20 to 30% too narrow, by our tests.", "With spin–orbit coupling a gap in r²SCAN+rVV10 is usually too narrow, so it needn't be nearer the real one than the gap without."], "caution": "Some of these results are doubtful; see the notes after them.", "structure": {"cell": {"a": 8.233, "b": 14.259, "c": 8.277, "beta": 109.37}, "sites": [["Ba", "4i", 0.2376, 0, 0.729], ["Ba", "8j", 0.246, 0.3306, 0.73], ["Te", "2a", 0, 0, 0], ["Te", "4g", 0, 0.3351, 0], ["Se", "2d", 0, 0.5, 0.5], ["S", "4h", 0, 0.167, 0.5]], "relaxed_in": "r²SCAN+rVV10", "starting_structure": "a calculated one from the Alexandria database"}, "values": {"host_band_gap_eV": 2.88, "stable_charges": [2, 1, 0], "further_charges_may_be_stable": true, "transition_levels": [{"charges": "+2/+1", "above_valence_band_eV": 1.82, "below_conduction_band_eV": 1.05}, {"charges": "+1/0", "above_valence_band_eV": null, "below_conduction_band_eV": null}]}, "ground_state": {"method": "r²SCAN+rVV10", "program": "our DFT code", "energy_above_hull_meV_per_atom": 26, "magnetic_order": "none"}, "notes_on_the_results": {"notes": ["VASP then ran DD-RSH-CAM on three of the defect's structures and on the perfect cell, with the atoms held. Those are the states that were stable in r²SCAN or might become so, and the hybrid hasn't tested any other charge. The valence-band top is the perfect cell's highest level, moved by r²SCAN's step from its k-point to the true top, and the gap of 2.9 eV is DD-RSH-CAM's by our DFT code. These values leave out spin–orbit coupling, which narrows the ground state's gap by 0.23 eV. DD-RSH-CAM's share of exact exchange falls from 100% at short range to 20% at long range, which is the inverse of the crystal's electronic permittivity, and is half way between at 0.4 Å.", "A carrier that is widely spread in r²SCAN isn't shown to be localised in the hybrid. In so small a cell its exchange with itself and the size correction then make its level too deep, so that isn't settled.", "As the Fermi level rises through the gap, the defect's charge goes from +2 to +1, then 0. (+2/+1) lies 1.82 eV above the valence-band top and 1.05 eV below the conduction-band bottom. (+1/0) isn't settled, and came out 2.75 eV above the valence-band top and 0.13 eV below the conduction-band bottom. No negative state was found to be stable in the gap.", "Counting from the valence-band top, the study from r²SCAN+rVV10's energies, in HSE06's gap of 2.3 eV, has (+2/+1) at 1.35 eV; (+1/0) not settled. That puts (+2/+1) 1.00 eV below HSE06's conduction-band bottom.", "At a charge of +2, its 6 nearest Ba (at first 3.43 to 3.48 Å away) move about 0.2 Å outwards. At a charge of +1, with one unpaired electron and 75% of the atoms' spin on six Ba, its 6 nearest Ba (at first 3.43 to 3.48 Å away) move about 0.05 Å outwards. At a charge of 0, its 6 nearest Ba (at first 3.43 to 3.48 Å away) move about 0.05 Å inwards.", "No run was made at a negative charge, since the search stops where PBEsol shows no level of the defect's own for more electrons, so such a state isn't ruled out."]}, "run_times": {"this_property": ["Our DFT code, r²SCAN DFPT permittivity and Born charges with their ground state (12 atoms, 32 k-points, further k-points of its own for the field's response): 34 s on 16 vCPUs (AMD EPYC).", "Our DFT code, RPA@r²SCAN dielectric matrix at one q-point with its ground state (12 atoms, 1 k-point, 1,912 empty bands, 150 eV screening cutoff): 40 s on 16 vCPUs (Intel Xeon).", "Our DFT code, DD-RSH-CAM single point (12 atoms, 3×3×3 k-mesh): 2.4 min on 16 vCPUs (Intel Xeon).", "Our DFT code, DD-RSH-CAM's screened stand-in single point with band energies (12 atoms, 3×3×3 k-mesh, bands at 3 k-points): 2.1 min on 16 vCPUs (AMD EPYC).", "Our DFT code, r²SCAN single point, 2 runs (12 atoms): 15 s (3×3×3 k-mesh) and 36 s (100 k-points) on 4 vCPUs (AMD EPYC).", "Our DFT code, r²SCAN single point with band energies, 3 runs (12 atoms, 3×3×3 k-mesh): from 11 s (bands at 47 k-points) to 21 s (bands at 75 k-points) on 16 vCPUs (AMD EPYC), summing to 43 s.", "Our DFT code, HSE06 single point with band energies (12 atoms, 3×3×3 k-mesh, bands at 3 k-points): 3.8 min on 16 vCPUs (Intel Xeon).", "Our DFT code, r²SCAN single point with band energies (12 atoms, 36 k-points, bands at 4 k-points): 29 s on 4 vCPUs (Intel Xeon).", "Our DFT code, r²SCAN DFPT Γ-point phonons, permittivity and Born charges with their ground state (12 atoms, 32 k-points, further k-points of its own for the field's response): 98 s on 16 vCPUs (Intel Xeon).", "pydefect, finite-size charge corrections, 9 runs: 2 to 3 s each on 4 vCPUs (AMD EPYC), summing to 21 s.", "Its runs, timed or not, include those on the perfect crystal, and the semilocal search for the defect's structures."]}}